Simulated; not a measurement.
{"material": "amorphous Ge₂₆Si₁₄Te₆₀", "family": "selector and phase-change alloys", "design": {"base": "Te", "second": "Si", "second_percent": 14, "third": "Ge", "third_percent": 26, "fourth": null, "fourth_percent": 0}, "nominal_atomic_percent": {"Ge": 26.0, "Si": 14.0, "Te": 60.0}, "method": "One cell of this glass, which learned potentials quenched from the melt and DFT then relaxed. One cell's values scatter about the glass's. The melts were cooled under a load, which was chosen to bring six trial glasses near their measured densities. So fast a quench leaves more disorder than a real glass has, and the composition may really crystallise or unmix. VASP then calculated the cells in r²SCAN+rVV10 at one k-point, without spin. A cell counts as relaxed if no force is over 0.15 eV/Å. A learned potential proposes how the ions follow a strain or a field, and directions in which it slides are pinned. That can leave one cell's modulus a fifth too high. The moduli are Voigt's averages, an upper bound. Neighbours are counted within 0.4 Å of the sum of their covalent radii but not across four-membered rings, and their means are over the atoms. The mean bond length averages each kind of bond's median. The formation energy is from the elements' crystals and molecules, whose runs had their own cutoff and k-meshes, with no correction. The electrons' responses are plain r²SCAN's. The spectrum is of independent electrons on a finer mesh, with the empty bands raised by HSE06's shift. Tauc's line is fitted where α is 100,000 to 400,000 per cm. The index is at 1550 nm, from that spectrum alone. The index leaves out the defects' absorption, below the Tauc gap or under 0.25 eV in r²SCAN. A nearly gapless cell's index can be a fifth from the others'.", "check_against_measurements": {"summary": "Against measurements on chalcogenide films and glasses, this method's mean error, and its root-mean-square error in a change, were: density 3% low and 4% (32 cases, and 1 with no value); Young's modulus 14% low and 20% (32 cases); index 7% high and 11% (18 cases); dielectric constant κ 4% high and 24% (8 cases, and 2 with no value); Tauc gap 22% low and 29% (27 cases). Over amorphous materials of all sorts, they were 1% high and 2% for 50 bond lengths, and 1% high and 13% for 53 coordination numbers. Between like materials the Tauc gap did no better than predicting no change. There were too few cases to judge dielectric constant κ. No formation energy or thermal conductivity was compared.", "properties": {"density": {"bar": "met", "least_change_taken_as_resolved": "10%"}, "Young's modulus": {"bar": "missed, with an error in a change of 20%, against a bar of 13% and 44% for predicting no change", "least_change_taken_as_resolved": "22%"}, "refractive index": {"bar": "missed, with an error in a change of 11%, against a bar of 3.5% and 22% for predicting no change", "least_change_taken_as_resolved": "13%"}, "mean bond length": {"bar": "missed, with an error in a change of 2.7% among films, against a bar of 2% and 22% for predicting no change", "least_change_taken_as_resolved": "4%"}, "mean coordination number": {"bar": "missed, with an error in a change of 13% (15% among films), against a bar of 10% and 69% for predicting no change", "least_change_taken_as_resolved": "17%"}}, "failed": {"Tauc gap, between like materials": "an error in a change of 29%, against a bar of 9% and 24% for predicting no change"}}, "atoms_in_the_cell": {"Ge": 26, "Si": 14, "Te": 60}, "density_g_per_cm3": 4.975, "youngs_modulus_gpa": 22.409, "mean_coordination": 2.76, "mean_bond_length_angstrom": 2.623, "formation_energy_ev_per_atom": 0.042, "bulk_modulus_gpa": 16.655, "shear_modulus_gpa": 8.783, "failures": [], "structure_from_the_learned_potential": {"cubic_cell_side_angstrom": 14.948, "positions_angstrom": {"Ge": [[3.863, 7.944, 11.465], [11.794, 4.732, 7.848], [8.504, 13.262, 11.364], [4.525, 5.841, 12.696], [10.547, 2.726, 4.463], [13.381, 12.221, 1.308], [7.15, 5.845, 8.964], [3.117, 12.367, 14.016], [13.315, 5.492, 13.068], [12.7, 9.248, 2.343], [0.349, 11.244, 7.505], [9.553, 5.88, 14.122], [4.168, 2.678, 2.765], [10.638, 11.746, 14.159], [7.121, 14.856, 14.558], [0.865, 6.194, 13.405], [7.608, 1.299, 9.575], [11.93, 3.752, 1.406], [12.485, 8.77, 8.244], [7.407, 3.435, 6.559], [2.141, 2.128, 1.505], [11.714, 9.078, 13.904], [13.327, 14.39, 8.696], [3.817, 1.44, 14.6], [1.801, 3.555, 4.978], [1.089, 10.685, 5.096]], "Si": [[7.832, 11.996, 7.906], [6.053, 2.699, 10.927], [0.811, 13.546, 11.719], [7.304, 9.996, 5.483], [10.139, 12.185, 8.4], [0.575, 7.22, 6.531], [0.573, 4.005, 1.373], [10.334, 0.559, 0.99], [7.531, 8.078, 2.933], [10.653, 7.177, 11.108], [5.424, 9.147, 14.581], [14.576, 1.445, 9.312], [1.654, 14.327, 6.678], [2.55, 14.341, 4.466]], "Te": [[10.616, 4.754, 11.806], [4.816, 0.538, 4.253], [1.682, 1.614, 7.819], [10.202, 11.39, 10.773], [1.565, 5.057, 7.18], [4.828, 4.185, 9.228], [6.834, 4.647, 12.361], [7.904, 5.607, 2.354], [9.358, 8.919, 4.457], [10.808, 11.32, 1.883], [3.13, 11.936, 3.962], [3.664, 8.152, 8.858], [8.174, 1.758, 4.723], [12.31, 2.602, 6.335], [13.471, 3.647, 9.76], [13.012, 7.027, 6.182], [10.083, 7.661, 8.747], [3.932, 4.924, 3.917], [11.467, 10.85, 6.773], [13.855, 12.465, 10.428], [6.455, 13.134, 9.715], [10.779, 14.626, 8.136], [5.634, 9.744, 12.12], [7.39, 12.543, 5.471], [1.491, 6.286, 0.979], [12.898, 8.247, 11.616], [8.873, 3.648, 8.752], [11.968, 1.157, 2.851], [5.08, 6.708, 0.175], [9.733, 2.817, 0.052], [7.875, 12.301, 13.701], [1.701, 8.205, 4.518], [5.089, 2.329, 7.158], [5.789, 2.806, 0.723], [0.758, 13.489, 14.255], [7.601, 9.644, 0.898], [0.881, 8.584, 8.71], [13.988, 3.065, 14.527], [1.57, 8.539, 12.464], [9.039, 8.188, 12.722], [3.025, 12.321, 11.352], [12.035, 6.535, 0.283], [13.745, 11.241, 3.899], [3.369, 10.252, 0.601], [5.471, 8.776, 4.239], [0.435, 1.08, 11.653], [14.443, 4.318, 3.592], [8.369, 14.335, 1.972], [14.159, 13.749, 6.291], [2.724, 12.451, 8.003], [11.696, 14.26, 14.188], [0.873, 0.221, 2.741], [2.474, 4.309, 12.475], [6.946, 5.927, 6.261], [10.357, 5.252, 3.738], [14.182, 9.884, 0.155], [4.517, 1.024, 12.035], [4.6, 13.988, 0.597], [9.134, 0.784, 11.744], [7.061, 9.591, 7.95]]}}, "structure_relaxed_by_dft": {"cubic_cell_side_angstrom": 14.914, "positions_angstrom": {"Ge": [[3.911, 7.84, 11.406], [11.973, 4.837, 7.854], [8.445, 13.278, 11.365], [4.616, 5.73, 12.642], [10.617, 2.711, 4.563], [13.193, 12.53, 1.466], [6.951, 5.791, 8.943], [3.109, 12.202, 13.984], [13.338, 5.3, 13.331], [12.394, 9.382, 2.221], [0.276, 11.168, 7.435], [9.667, 5.786, 14.097], [4.271, 2.665, 2.687], [10.496, 11.81, 14.192], [7.006, 14.872, 14.482], [0.92, 6.016, 13.114], [7.637, 1.26, 9.514], [11.915, 3.855, 1.622], [12.457, 8.851, 8.234], [7.456, 3.396, 6.595], [2.196, 2.112, 1.487], [11.486, 9.255, 13.958], [13.259, 14.409, 8.71], [3.791, 1.32, 14.524], [1.873, 3.498, 4.91], [1.047, 10.685, 4.999]], "Si": [[7.751, 12.107, 7.897], [5.952, 2.51, 10.824], [0.808, 13.47, 11.692], [7.307, 10.003, 5.5], [10.053, 12.256, 8.383], [0.66, 7.211, 6.376], [0.586, 3.937, 1.336], [10.286, 0.591, 1.069], [7.534, 8.031, 2.968], [10.752, 7.244, 11.107], [5.376, 9.019, 14.627], [14.589, 1.479, 9.301], [1.662, 14.264, 6.649], [2.573, 14.325, 4.438]], "Te": [[11.097, 4.779, 11.865], [4.853, 0.504, 4.132], [1.721, 1.568, 7.805], [10.108, 11.37, 10.721], [1.687, 5.086, 7.051], [4.699, 4.038, 9.158], [6.846, 4.341, 12.316], [7.957, 5.588, 2.313], [9.375, 8.892, 4.482], [10.66, 11.591, 1.986], [3.065, 11.943, 3.815], [3.786, 8.156, 8.796], [8.276, 1.677, 4.839], [12.437, 2.631, 6.407], [13.808, 3.833, 9.659], [13.035, 7.115, 6.13], [10.152, 7.534, 8.725], [3.906, 4.95, 3.75], [11.347, 10.898, 6.742], [13.718, 12.482, 10.467], [6.355, 13.185, 9.743], [10.71, 14.686, 8.13], [5.571, 9.719, 12.185], [7.316, 12.545, 5.436], [1.182, 6.298, 0.744], [12.789, 8.61, 11.695], [8.8, 3.68, 8.864], [11.959, 1.087, 2.939], [5.106, 6.552, 0.19], [9.643, 2.873, 0.284], [7.787, 12.265, 13.68], [1.645, 8.235, 4.307], [5.134, 2.229, 7.088], [5.814, 2.728, 0.588], [0.835, 13.508, 14.236], [7.588, 9.559, 0.918], [1.002, 8.554, 8.58], [13.912, 2.936, 14.51], [1.525, 8.394, 12.293], [8.898, 7.952, 12.588], [2.936, 12.088, 11.297], [12.091, 6.542, 0.405], [13.571, 11.149, 3.93], [3.232, 10.026, 0.584], [5.47, 8.754, 4.284], [0.464, 1.046, 11.629], [14.48, 4.345, 3.568], [8.261, 14.368, 1.965], [14.125, 13.739, 6.284], [2.677, 12.333, 7.955], [11.588, 14.268, 14.123], [0.834, 0.36, 2.839], [2.561, 4.105, 12.397], [6.957, 5.865, 6.234], [10.392, 5.259, 3.77], [13.9, 10.226, 0.066], [4.499, 0.775, 11.969], [4.596, 13.838, 0.618], [9.068, 0.851, 11.774], [7.113, 9.683, 7.985]]}}, "run_times": ["melt and quench on a learned NEP in LAMMPS, and an anneal on PET-MAD-S 1.6, 6 runs (100 atoms): 813 to 1,019 s each on 4 vCPUs (AMD EPYC).", "r²SCAN+rVV10 relaxation in VASP, 6 runs (100 atoms): 563 to 2,220 s each on 16 vCPUs (AMD EPYC, Intel Xeon).", "r²SCAN response to a field in VASP, 3 runs (100 atoms): 2,262 to 3,234 s each on 16 vCPUs (AMD EPYC, Intel Xeon).", "r²SCAN+rVV10 force constants in VASP, 3 runs (100 atoms): 664 to 1,184 s each on 16 vCPUs (AMD EPYC).", "r²SCAN+rVV10 elastic constants in VASP, 6 runs (100 atoms): 836 to 1,252 s each on 16 vCPUs (AMD EPYC, Intel Xeon).", "HSE06 levels in VASP, 4 runs (100 atoms): 110 to 237 s each on 16 vCPUs (AMD EPYC, Intel Xeon).", "r²SCAN optical spectrum in VASP, 4 runs (100 atoms): 447 to 585 s each on 16 vCPUs (AMD EPYC).", "r²SCAN response to a field in VASP, with no result: 95 s on 16 vCPUs (AMD EPYC)."]}